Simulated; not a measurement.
{"formula": "V(NH3)3F3", "space_group": "P2_1/c", "property": "refractive index and optical absorption", "method": {"name": "r²SCAN+U+rVV10 by independent particles, moved to HSE06's gap, without excitons, local fields, phonons or spin–orbit coupling", "program": "dft", "known_error": "We have no test on magnets, and in our tests on 54 other crystals with direct gaps over 1.2 eV, it missed the refractive index measured below the gap by 3% on average."}, "notes": ["In a magnet one shift for all transitions is crude, and those within an ion's own shell, which colour many such crystals, are missing.", "The onsets share the error of HSE06's gap. In our tests on 44 magnetic insulators of 3d metals, HSE06 missed the measured gap, mostly an edge of absorption, by 0.7 eV on average, and was usually too wide.", "Coordinates of k are in the reciprocal axes of the conventional cell.", "The remaining notes are on the crystal's structure and ground state.", "In our tests on oxides, the gap in r²SCAN with a U missed measured ones by 0.5 eV on average, and was about as often too wide as too narrow.", "r²SCAN+U+rVV10 can choose the wrong magnetic order, or give one to a crystal that really has none."], "caution": "The crystal's structure or ground state is in some doubt; see the notes after the results.", "values": {"refractive_index_at_long_wavelengths": 1.52, "electronic_permittivity": 2.3, "refractive_index_at_589_nm": 1.53, "refractive_index_at_589_nm_by_polarisation": {"at 42° from c": 1.52, "along b": 1.52, "at 41° from a": 1.54}, "birefringence_at_long_wavelengths": 0.018, "birefringence_at_589_nm": 0.018, "abbe_number": 66, "onset_of_direct_absorption_at_1_per_μm_eV": 3.98, "onset_above_band_gap_eV": 0.43, "onset_of_direct_absorption_at_10_per_μm_eV": 7.4, "direct_absorption_at_589_nm_per_μm": 0, "efficiency_of_an_ideal_solar_cell_0.5_μm_thick_by_direct_absorption_percent": 0.1}, "structure": {"cell": {"a": 5.689, "b": 8.937, "c": 10.354, "beta": 89.26}, "sites": [["V", "4e", 0.2398, 0.2186, 0.2321], ["N", "4e", 0.0053, 0.6111, 0.1397], ["N", "4e", 0.2549, 0.0185, 0.1148], ["N", "4e", 0.4876, 0.173, 0.6056], ["H", "4e", 0.0017, 0.1554, 0.4512], ["H", "4e", 0.0192, -0.0016, 0.3682], ["H", "4e", 0.1112, 0.5472, 0.6329], ["H", "4e", 0.174, 0.6244, 0.1704], ["H", "4e", 0.2523, 0.0447, 0.0186], ["H", "4e", 0.3455, 0.7115, 0.8803], ["H", "4e", 0.4034, 0.5419, 0.6321], ["H", "4e", 0.4592, 0.18, 0.5086], ["H", "4e", 0.4912, 0.0613, 0.6272], ["F", "4e", 0.0136, 0.7195, 0.8733], ["F", "4e", 0.2288, 0.1079, 0.8395], ["F", "4e", 0.4958, 0.1401, 0.3264]], "relaxed_in": "r²SCAN+U+rVV10 (U = 1 eV on V)", "starting_structure": "a calculated one from the Materials Project"}, "ground_state": {"method": "r²SCAN+U+rVV10", "program": "dft", "energy_above_hull_meV_per_atom": 0, "magnetic_order": "ferromagnetic", "kind_of_order_is_decided_in_this_method": false}, "notes_on_the_results": {"notes": ["Every transition is moved up by 1.71 eV, which makes the least direct gap 3.58 eV, as in HSE06. The band gap in HSE06 is 3.56 eV, and without phonons nothing is absorbed between the two.", "The transition across r²SCAN+U+rVV10's least direct gap, at the zone-boundary point k = (0.5, 0, 0), is forbidden or nearly so: its Kane energy 2|p|²/m is under 0.01 eV. No transition at that point up to 3.0 eV higher has a mean Kane energy of 1 eV.", "Direct absorption that is under 1 per μm, but can still matter in a thick piece, begins at the least direct gap of 3.58 eV.", "The polarisations' onsets lie close together: their spread, from where one reaches 1 per μm to where all do, is 0.01 eV.", "Up to 11 eV, the mean ε₂, smoothed by 0.1 eV, has peaks of 0.29 at 7.0 eV, 0.35 at 7.5 eV, 2.4 at 9.3 eV and 2.7 at 10.0 eV.", "The remaining notes are on the crystal's structure and ground state.", "The magnetic order is undecided, since the lowest states are too close to rank with confidence.", "The gap depends on the order: in r²SCAN+U+rVV10 and on the same k-points, another state, with opposed spins and no net moment, has a gap that is 0.09 eV wider."]}, "run_times": {"this_property": ["HSE06 single point with band energies (64 atoms, 16 k-points, bands at 4 k-points, spin-polarised): 86 s on 16 vCPUs (AMD EPYC).", "r²SCAN+U+rVV10 single point with independent-particle optics (64 atoms, 96 k-points, 48-point k-mesh for the optics, 279 bands, k·p interpolation between the k-points, spin-polarised): 1.9 min on 16 vCPUs (Intel Xeon).", "r²SCAN+U+rVV10 single point with independent-particle optics (64 atoms, 96 k-points, 1 k-point for the optics, 100 empty bands, spin-polarised): 3.4 min on 16 vCPUs (Intel Xeon).", "Together these used 1.8 vCPU-hours."]}}